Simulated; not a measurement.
{"formula": "BaLa2Mg9", "space_group": "R-3m", "property": "optical response and colour of a metal", "method": {"name": "r²SCAN", "program": "dft", "known_error": "In our tests on 21 metals, its reflectance near 633 nm missed the measured one by 4 percentage points in the median, but by 19 to 28 in copper, TiN and AuAl₂, and in an earlier test by 38 in VN."}, "notes": ["The spectrum is that of independent particles, without local fields or spin–orbit coupling. The free electrons' damping isn't calculated, but taken as 0.1 eV. The transitions between bands are smeared by 0.1 eV, and their lifetimes, which would smooth peaks and dips, are left out.", "A reflectance is a flat surface's at normal incidence, and the colour is that of its mirror reflection in daylight. They and ε are means over polarisations. The film is free-standing and has that mean ε, and the sunlight is AM1.5G. The sphere is far smaller than the wavelength, and a value for a range is a mean over photon energy.", "r²SCAN misplaces the f levels of La, so the transitions from or to them are unreliable.", "The lowest plasmon is taken as the first energy at which ε₁ rises through zero with an ε₂ under 2, or under 5 if that zero is sharp. The strongest peak of energy loss can lie far higher. Over 8 eV ε₁ often grazes zero, so the plasmon can be many eV wide, and another zero could have counted. Its energy hasn't been tested against measurement."], "structure": {"cell": {"a": 6.258, "c": 30.59}, "sites": [["Ba", "3a", 0, 0, 0], ["La", "6c", 0, 0, 0.1482], ["Mg", "3b", 0, 0, 0.5], ["Mg", "6c", 0, 0, 0.3343], ["Mg", "18h", 0.1654, 0.8346, 0.2492]], "relaxed_in": "r²SCAN", "starting_structure": "a calculated one from the Alexandria database"}, "values": {"unscreened_plasma_energy_of_free_electrons_eV": 3.14, "least_unscreened_plasma_energy_over_polarisations_eV": 3.04, "polarisation_of_plasmon_and_onset": "none, as they are those of the mean ε", "lowest_plasmon_eV": 9.99, "interband_onset_eV": null, "reflectance_percent": {"450 nm": 62, "550 nm": 63, "633 nm": 68, "650 nm": 68}, "permittivity_at_633_nm": {"ε1": -12, "ε2": 17}, "interband_ε2": {"0.5 eV": 98, "0.75 eV": 57, "1 eV": 30, "1.25 eV": 22, "1.5 eV": 24, "2 eV": 16, "3 eV": 8.6, "5 eV": 2.7}, "plasmonic_quality_−ε1/ε2_at_633_nm": 0.71, "colour_CIELAB": {"L*": 84, "a*": 2, "b*": 2, "C*": 3}, "sunlight_absorbed_by_an_opaque_piece_percent": 33, "daylight_through_a_10_nm_film_percent": 29, "width_of_hyperbolic_range_eV": 0.0, "absorption_of_a_small_sphere_in_water_um2_per_um3": {"400 to 700 nm": 20, "700 to 1350 nm": 5.3}, "mean_interband_ε2_from_800_to_2500_nm": 42}, "ground_state": {"method": "r²SCAN", "program": "dft", "energy_above_hull_meV_per_atom": 28, "magnetic_order": "none"}, "notes_on_the_results": {"notes": ["The free electrons' plasma energy is 3.14 eV (3.0 across c and 3.3 along c). With the transitions between bands, the lowest plasmon lies at 9.99 eV, where the mean ε₁ rises through zero and ε₂, with the free electrons' part, is 0.17.", "The mean ε₂ of the transitions between bands is already over 1 at 0.3 eV, the lowest energy that is looked at, so no onset is given. A clear window, in which it stays under 1 just above the plasmon, is looked for only where the plasmon lies under 5 eV.", "At 633 nm, depending on the polarisation, it reflects 66% across c and 72% along c, a contrast of 6 points.", "The absorption of a small sphere of it in water has no strong, clear peak between 0.5 and 5 eV, but rises to 196 μm² per μm³ by 5 eV. The sphere's plasmon needs ε₁ near −3.5 and a small ε₂."]}, "run_times": {"this_property": ["r²SCAN single point with independent-particle optics (12 atoms, 196 k-points, 187 bands, k·p interpolation between the k-points): 1.8 min on 4 vCPUs (AMD EPYC)."]}}